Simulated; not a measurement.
{"material": "amorphous SiO₂/largely crystalline HfO₂ with an oxide layer of 75% Pr and 25% Sr", "family": "dipole layers between amorphous silica and largely crystalline hafnia", "design": {"dopant": "Sr", "codopant": "Pr", "share": 75}, "added_cations_1e14_per_cm2": {"Pr": 5.44, "Sr": 1.81}, "method": "Learned potentials made this structure. NEP89 quenched the two films, and PET-MAD relaxed them, and then, with every mass set to 25 u, melted the middle of the stack at 5000 K, held it at 3200 K for 4.5 ps, cooled it to 1400 K in 9 ps and then to 100 K, and relaxed it. r²SCAN in our DFT code at 500 eV (PAW, Γ point, dipole correction) then relaxed it for up to 12 steps, towards 0.12 eV/Å. Atoms tagged 0 stayed where the potentials put them, and those tagged 2 moved as one body. The undoped stacks' and crystalline oxides' values were calculated beforehand in our DFT code, with the same PAW files. A threshold shift is the vacuum step of a blank, which is the same stack with a layer of HfO₂, less this stack's. The learned potential is poor for open 4f shells, so it melted La in place of Pr, and only the DFT relaxation tells the two apart. There Pr is trivalent, with its 4f electrons held in the core, so their levels are left out of the gap.", "check_against_measurements": "This method missed its check: for six elements, differences between mean shifts were 0.32 V off, where 0.25 was allowed and predicting no change gives 0.44. That supports a large change's direction, and not its size. The other quantities are unchecked. No measured shift was compared for Pr. Measured with Sr alone, in other stacks: the most negative of five caps of unknown dose (Kirsch et al., Applied Physics Letters, 2008), whose shifts were 0.25 to 0.6 V in size (Sivasubramani et al., VLSI Symposium 2007).", "limits": "There is no silicon channel, gate metal or fixed charge, and the layer was put at the interface by hand. The potentials have no explicit long-range electrostatics. PET-MAD's energies favour large dipoles more than r²SCAN's do, so it probably exaggerates differences between layers. The slab's free faces can set its gap. The melt's height is fixed by an assumed volume for each oxide, which the added thickness mostly repeats.", "note": "This is one small glass. Its step scatters from glass to glass by 0.6 to 1.2 V, depending on the layer, so only the mean of many is a prediction. A state's shares are as our DFT code divides it among the atoms, and another division would give other shares.", "caution": "Some of these results are doubtful; see the notes after them.", "zero_of_the_shifts": "The blank only adds HfO₂ to HfO₂, which should shift nothing, yet its vacuum step lies 0.26 ± 0.05 V from that of the stack with no layer, for an unknown cause. So the zero of these shifts is unsure by about that much, and those from the blank were mostly more negative than the measured ones.", "threshold_shift_of_all_cells_V": {"mean": -0.801, "standard_error": 0.067, "cells": 128, "mean_from_the_stack_with_no_layer": -0.536}, "r2SCAN": {"vacuum_step_hafnia_less_silica_eV": -0.617, "slab_gap_eV": 4.243, "highest_filled_state_shares": {"Si": 0.0, "O": 0.95, "Hf": 0.03, "Pr": 0.01, "Sr": 0.0}, "lowest_empty_state_shares": {"Si": 0.03, "O": 0.62, "Hf": 0.04, "Pr": 0.28, "Sr": 0.02}, "threshold_shift_V": -0.927, "largest_force_left_eV_per_angstrom": 0.06, "dopants": {"Pr": {"effective_coordination_number": 5.13, "oxygen_bond_angstrom": 2.395, "share_of_its_oxygens_on_Si": 0.27, "share_of_its_oxygens_on_Hf": 0.73}, "Sr": {"effective_coordination_number": 4.68, "oxygen_bond_angstrom": 2.507, "share_of_its_oxygens_on_Si": 0.25, "share_of_its_oxygens_on_Hf": 0.75}}, "Si_O_Si_bridges": 44, "oxygens_on_one_Si": 8, "O_O_bonds": 0}, "structure_from_the_learned_potentials": {"cell_angstrom": [10.5, 10.5, 29.0], "elements": "Si O Si Si Si O O O O Si O O Si O O O O O Si O O Si O O Si Si O Si O Si O O O O Si O O Si O Si O O O Si Si O Si Si Si O Si O O O Si O O O O O O O O Si O O O O O Si O O Hf O Hf O O O O O O Hf O O O Hf Hf O Hf O O Hf Hf Hf O O Hf O Hf O O Hf Hf Hf O Hf O O O Hf O O Hf Hf Hf O O O O O O Hf O O Hf O O O O O O O O O O Hf O O Hf Hf O O O O Pr Sr O O Pr O Pr O Pr O O O O O O Pr O Pr Sr", "tags": "0000100111000100000111001101100111011011100001101100001110011011110010002212121222122121222221112111211221222211221221211221112222211111121111111111111111111111111", "positions_angstrom": [[8.664, 9.329, 6.04], [10.185, 8.838, 5.979], [7.684, 6.596, 5.893], [7.259, 2.282, 8.318], [8.87, 7.881, 10.966], [2.057, 10.131, 5.961], [5.978, 1.662, 7.525], [2.754, 5.065, 10.424], [3.908, 6.9, 11.924], [2.788, 2.376, 8.886], [9.453, 3.037, 5.046], [3.985, 9.291, 7.436], [4.941, 5.082, 6.066], [1.844, 9.779, 10.289], [10.035, 4.465, 7.295], [1.264, 8.725, 8.024], [8.048, 9.364, 7.56], [1.68, 3.224, 8.092], [7.469, 8.053, 8.359], [3.556, 0.493, 11.89], [3.655, 7.27, 9.246], [2.071, 0.572, 11.212], [6.226, 5.941, 5.55], [8.746, 0.332, 5.429], [5.297, 4.347, 8.945], [3.879, 6.252, 10.492], [8.416, 2.32, 7.203], [7.517, 1.649, 11.182], [4.217, 3.133, 9.198], [5.539, 1.998, 5.979], [4.389, 0.881, 5.709], [0.963, 5.264, 12.308], [9.941, 8.716, 10.045], [7.788, 1.469, 9.591], [3.386, 0.126, 6.75], [2.18, 1.944, 10.325], [0.308, 4.845, 9.705], [2.026, 5.938, 5.913], [6.021, 0.984, 11.393], [4.977, 10.187, 11.54], [6.783, 3.751, 8.815], [6.88, 1.986, 5.056], [7.811, 8.13, 5.291], [4.512, 8.522, 8.737], [0.859, 4.606, 8.209], [7.254, 3.154, 11.69], [10.0, 1.022, 13.074], [1.22, 8.806, 6.403], [1.245, 5.617, 10.786], [5.242, 5.31, 10.262], [9.922, 4.499, 5.666], [8.8, 5.603, 5.27], [1.813, 5.718, 7.514], [5.887, 7.891, 8.218], [9.629, 8.695, 13.59], [8.817, 1.071, 11.932], [5.443, 9.425, 12.833], [4.932, 5.23, 7.669], [3.539, 5.602, 5.447], [1.347, 7.174, 10.358], [0.916, 0.788, 12.294], [0.9, 5.006, 5.15], [4.799, 9.486, 10.062], [0.988, 8.575, 9.63], [7.594, 8.038, 9.964], [8.5, 8.666, 12.355], [4.967, 3.49, 5.755], [1.839, 7.519, 5.66], [0.545, 8.264, 12.991], [8.409, 1.913, 5.632], [7.998, 6.759, 7.507], [3.024, 1.074, 7.993], [6.244, 5.242, 22.428], [7.356, 3.492, 22.138], [7.238, 1.668, 18.379], [10.077, 10.49, 21.94], [10.062, 2.406, 13.875], [7.686, 1.743, 23.952], [1.154, 10.179, 18.187], [4.877, 1.74, 23.904], [10.076, 3.485, 21.936], [3.58, 10.489, 23.527], [3.17, 8.396, 19.456], [2.107, 10.489, 22.135], [7.357, 10.494, 22.139], [4.467, 6.957, 19.876], [0.992, 1.739, 22.417], [6.542, 8.452, 16.486], [0.994, 8.739, 22.42], [2.435, 8.74, 23.95], [2.435, 1.742, 23.943], [8.832, 3.49, 23.525], [0.994, 5.238, 22.418], [10.404, 3.525, 19.71], [0.717, 3.727, 17.901], [9.046, 7.709, 14.744], [6.245, 8.744, 22.426], [0.454, 5.247, 15.261], [10.12, 6.835, 19.831], [0.365, 8.721, 20.311], [4.828, 10.492, 21.944], [6.955, 8.847, 18.436], [5.062, 3.561, 19.873], [8.831, 10.492, 23.527], [7.688, 5.241, 23.954], [2.065, 8.444, 17.535], [10.129, 1.74, 23.897], [4.878, 5.241, 23.903], [2.106, 6.989, 22.136], [6.241, 1.743, 22.427], [8.326, 7.426, 19.027], [6.56, 3.65, 18.484], [3.58, 6.989, 23.528], [3.578, 3.489, 23.527], [10.325, 0.033, 19.58], [10.074, 6.988, 21.936], [4.878, 8.739, 23.9], [6.128, 5.352, 20.37], [2.435, 5.239, 23.949], [6.084, 1.753, 20.248], [8.429, 10.27, 18.81], [8.834, 6.99, 23.528], [7.688, 8.746, 23.954], [0.783, 1.72, 20.295], [10.067, 6.696, 16.171], [5.818, 6.911, 18.357], [4.827, 6.99, 21.943], [10.13, 5.238, 23.893], [4.827, 3.49, 21.945], [2.107, 3.491, 22.132], [10.13, 8.735, 23.896], [5.179, 5.063, 16.331], [3.828, 2.487, 18.746], [5.913, 0.139, 18.025], [5.147, 2.3, 14.374], [4.85, 7.221, 16.422], [3.704, 5.102, 19.564], [7.356, 6.993, 22.144], [7.414, 5.52, 18.619], [6.222, 3.79, 15.202], [9.135, 2.249, 18.726], [5.845, 8.74, 20.181], [8.944, 5.01, 19.78], [0.45, 7.05, 18.033], [2.862, 4.376, 17.53], [5.466, 10.433, 15.337], [3.803, 9.096, 16.765], [1.185, 7.962, 15.768], [2.164, 6.934, 13.8], [8.631, 5.417, 17.015], [9.578, 3.239, 16.154], [7.291, 2.203, 16.411], [4.867, 3.172, 12.267], [8.092, 4.263, 14.634], [0.894, 5.271, 20.319], [4.343, 7.33, 14.575], [5.674, 4.739, 13.479], [9.657, 10.275, 14.058], [8.991, 6.342, 11.38], [9.187, 4.432, 12.67], [3.157, 6.626, 17.378], [4.112, 0.129, 19.557], [6.124, 7.147, 12.954]]}, "structure_after_r2SCAN": {"cell_angstrom": [10.5, 10.5, 29.0], "elements": "Si O Si Si Si O O O O Si O O Si O O O O O Si O O Si O O Si Si O Si O Si O O O O Si O O Si O Si O O O Si Si O Si Si Si O Si O O O Si O O O O O O O O Si O O O O O Si O O Hf O Hf O O O O O O Hf O O O Hf Hf O Hf O O Hf Hf Hf O O Hf O Hf O O Hf Hf Hf O Hf O O O Hf O O Hf Hf Hf O O O O O O Hf O O Hf O O O O O O O O O O Hf O O Hf Hf O O O O Pr Sr O O Pr O Pr O Pr O O O O O O Pr O Pr Sr", "tags": "0000100111000100000111001101100111011011100001101100001110011011110010002212121222122121222221112111211221222211221221211221112222211111121111111111111111111111111", "positions_angstrom": [[8.664, 9.329, 6.04], [10.185, 8.838, 5.979], [7.684, 6.596, 5.893], [7.259, 2.282, 8.318], [8.869, 7.959, 10.969], [2.057, 10.131, 5.961], [5.978, 1.662, 7.525], [2.733, 5.082, 10.418], [3.878, 6.945, 11.898], [2.783, 2.377, 8.886], [9.453, 3.037, 5.046], [3.985, 9.291, 7.436], [4.941, 5.082, 6.066], [1.852, 9.807, 10.307], [10.035, 4.465, 7.295], [1.264, 8.725, 8.024], [8.048, 9.364, 7.56], [1.68, 3.224, 8.092], [7.469, 8.053, 8.359], [3.613, 0.578, 11.818], [3.653, 7.272, 9.231], [2.094, 0.613, 11.214], [6.226, 5.941, 5.55], [8.746, 0.332, 5.429], [5.288, 4.35, 8.946], [3.864, 6.263, 10.488], [8.416, 2.32, 7.203], [7.594, 1.655, 11.152], [4.215, 3.128, 9.202], [5.539, 1.998, 5.979], [4.389, 0.881, 5.709], [0.932, 5.307, 12.291], [9.938, 8.773, 10.025], [7.839, 1.462, 9.561], [3.386, 0.126, 6.75], [2.137, 1.967, 10.306], [0.296, 4.862, 9.696], [2.026, 5.938, 5.913], [6.095, 1.0, 11.364], [5.013, 10.231, 11.503], [6.774, 3.745, 8.824], [6.88, 1.986, 5.056], [7.811, 8.13, 5.291], [4.512, 8.522, 8.737], [0.859, 4.606, 8.209], [7.325, 3.168, 11.632], [10.061, 1.117, 13.082], [1.22, 8.806, 6.403], [1.225, 5.647, 10.772], [5.223, 5.312, 10.261], [9.922, 4.499, 5.666], [8.8, 5.603, 5.27], [1.813, 5.718, 7.514], [5.887, 7.891, 8.218], [9.661, 8.804, 13.547], [8.918, 1.133, 11.895], [5.44, 9.483, 12.813], [4.932, 5.23, 7.669], [3.539, 5.602, 5.447], [1.334, 7.195, 10.327], [1.004, 0.862, 12.355], [0.9, 5.006, 5.15], [4.821, 9.508, 10.04], [0.986, 8.613, 9.634], [7.593, 8.082, 9.959], [8.505, 8.777, 12.337], [4.967, 3.49, 5.755], [1.839, 7.519, 5.66], [0.553, 8.386, 12.893], [8.409, 1.913, 5.632], [7.998, 6.759, 7.507], [3.024, 1.074, 7.993], [6.241, 5.466, 22.299], [7.353, 3.716, 22.008], [7.256, 1.869, 18.26], [10.074, 10.713, 21.811], [10.078, 2.52, 13.854], [7.684, 1.967, 23.822], [1.132, 10.403, 18.043], [4.875, 1.963, 23.774], [10.073, 3.709, 21.807], [3.577, 10.713, 23.398], [3.183, 8.726, 19.428], [2.105, 10.712, 22.006], [7.354, 10.718, 22.009], [4.435, 7.185, 19.701], [0.989, 1.963, 22.288], [6.537, 8.634, 16.348], [0.991, 8.963, 22.29], [2.433, 8.964, 23.82], [2.432, 1.966, 23.814], [8.829, 3.713, 23.396], [0.991, 5.462, 22.289], [10.4, 3.739, 19.6], [0.73, 3.918, 17.799], [9.127, 7.826, 14.72], [6.242, 8.967, 22.297], [0.593, 5.396, 15.219], [10.132, 7.052, 19.727], [0.369, 8.945, 20.177], [4.825, 10.716, 21.814], [6.983, 9.051, 18.307], [5.096, 3.79, 19.752], [8.828, 10.715, 23.397], [7.686, 5.464, 23.825], [2.092, 8.673, 17.49], [10.127, 1.964, 23.767], [4.875, 5.464, 23.773], [2.103, 7.213, 22.007], [6.239, 1.966, 22.298], [8.386, 7.645, 18.837], [6.597, 3.861, 18.36], [3.578, 7.212, 23.399], [3.575, 3.713, 23.398], [10.331, 0.256, 19.459], [10.072, 7.212, 21.807], [4.875, 8.963, 23.77], [6.152, 5.577, 20.236], [2.432, 5.463, 23.819], [6.102, 1.964, 20.122], [8.436, 10.496, 18.691], [8.831, 7.213, 23.398], [7.685, 8.969, 23.824], [0.777, 1.936, 20.172], [10.167, 6.828, 16.126], [5.876, 7.119, 18.239], [4.824, 7.214, 21.814], [10.127, 5.461, 23.764], [4.824, 3.713, 21.815], [2.104, 3.715, 22.002], [10.127, 8.958, 23.766], [5.108, 5.206, 16.246], [3.854, 2.728, 18.618], [5.938, 0.341, 17.882], [5.186, 2.41, 14.316], [4.844, 7.44, 16.36], [3.709, 5.291, 19.568], [7.353, 7.217, 22.014], [7.445, 5.73, 18.521], [6.204, 3.948, 15.135], [9.154, 2.47, 18.568], [5.877, 8.96, 20.038], [8.949, 5.236, 19.703], [0.534, 7.238, 17.96], [2.859, 4.628, 17.522], [5.467, 10.622, 15.274], [3.81, 9.289, 16.652], [1.3, 8.072, 15.705], [2.123, 6.983, 13.742], [8.715, 5.557, 16.945], [9.579, 3.42, 16.113], [7.326, 2.393, 16.305], [4.959, 3.176, 12.193], [8.08, 4.46, 14.574], [0.903, 5.483, 20.184], [4.282, 7.366, 14.534], [5.699, 4.841, 13.391], [9.697, 10.374, 14.054], [8.981, 6.427, 11.388], [9.148, 4.483, 12.615], [3.303, 6.91, 17.591], [4.196, 0.364, 19.472], [6.102, 7.213, 12.957]]}, "notes_on_the_results": {"known_limit": "Where our DFT code holds a lanthanide's 4f shell in the core, it uses pslibrary's PAW files with an added f projector. That projector was set by agreement with VASP, so a repeat in VASP isn't wholly independent. "}, "run_times": ["melt and quench of 2 cells with the learned potential PET-MAD, 64 runs (163 atoms): 2,326 to 5,967 s each on 4 vCPUs (AMD EPYC, Intel Xeon).", "r²SCAN relaxation in our DFT code, 128 runs (163 atoms): 181 to 1,067 s each on 16 vCPUs (AMD EPYC, Intel Xeon).", "HSE06 single point in our DFT code, 4 runs (163 atoms): 485 to 1,467 s each on 16 vCPUs (AMD EPYC, Intel Xeon)."]}